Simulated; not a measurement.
{"formula": "NiMn2Cl6", "space_group": "C2/m", "property": "band gap", "method": {"name": "HSE06, without phonons or spin–orbit coupling", "program": "dft", "known_error": "In our tests on 44 magnetic insulators of 3d metals, HSE06 missed the measured gap, mostly an edge of absorption, by 0.7 eV on average, and was usually too wide."}, "notes": ["Whether the gap is direct is judged in the zone of the magnetic cell, which is twice as large as the crystal's primitive cell and folds its bands.", "Excitations within a partly filled d shell can absorb light far below this gap.", "The remaining notes are on the crystal's structure and ground state.", "r²SCAN+U+rVV10 can choose the wrong magnetic order, or give one to a crystal that really has none."], "structure": {"cell": {"a": 13.193, "b": 3.604, "c": 8.557, "beta": 104.62}, "sites": [["Ni", "2a", 0, 0, 0], ["Mn", "4i", 0.3336, 0, 0.6707], ["Cl", "4i", 0.0281, 0, 0.29], ["Cl", "4i", 0.3044, 0, 0.3647], ["Cl", "4i", 0.3721, 0, 0.976]], "relaxed_in": "r²SCAN+U+rVV10 (U = 2.4 eV on Ni and 1.7 eV on Mn)", "starting_structure": "a guess, made by putting other elements into another crystal's structure, and relaxing or resizing it with learned potentials"}, "values": {"band_gap_eV": 3.74, "gap_type": "indirect", "least_direct_gap_eV": 3.78, "sizes_of_the_largest_moments_within_atomic_spheres_μB": {"Mn": 4.49, "Ni": 1.7, "Cl": 0.12}}, "ground_state": {"method": "r²SCAN+U+rVV10", "program": "dft", "energy_above_hull_meV_per_atom": 10, "band_gap_eV": 2.69, "magnetic_order": "antiferromagnetic"}, "run_times": {"this_property": ["HSE06 single point with band energies (18 atoms, 18 k-points, bands at 11 k-points, spin-polarised): 51 s on 16 vCPUs (Intel Xeon)."]}}